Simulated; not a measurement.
{"formula": "KGdMgSe3", "space_group": "Cmcm", "property": "effective masses", "method": {"name": "r²SCAN+rVV10 without spin–orbit coupling or phonons, as the bare bands' conductivity masses, averaged over each edge's carriers at 300 K", "program": "The DFT code and BoltzTraP2 26.3.1"}, "notes": ["A carrier's mass is the harmonic mean over directions.", "The distance to the next band is the least at one k-point, among the states within 0.1 eV of the edge.", "Spin–orbit coupling on its heavy atoms can change the masses markedly.", "The moments are held in their order, which a real crystal may have lost at 300 K. Another order, even of nearly the same energy, can halve or double a heavy mass.", "Values are capped at 50 mₑ. A heavier mass is only rough, and the interpolation's noise can make it far too light.", "The remaining notes are on the crystal's structure and ground state.", "The gap in r²SCAN+rVV10 is typically 20 to 30% too narrow, by our tests.", "r²SCAN+rVV10 can choose the wrong magnetic order, or give one to a crystal that really has none."], "caution": "Some of these results are doubtful; see the notes after them.", "values": {"electron_mass_mₑ": 17, "electron_masses_by_direction_mₑ": {"along c": 9.8, "along a": 15, "along b": "over 50"}, "electron_density_of_states_mass_mₑ": 15, "effective_density_of_conduction_states_at_300_K_per_cm3": 1.5e+21, "distance_to_the_next_conduction_band_of_its_spin_eV": 0.0, "hole_mass_mₑ": 1.8, "hole_masses_by_direction_mₑ": {"along a": 1.1, "along b": 1.6, "along c": 8.3}, "hole_density_of_states_mass_mₑ": 4.5, "effective_density_of_valence_states_at_300_K_per_cm3": 2.4e+20, "distance_to_the_next_valence_band_of_its_spin_eV": 0.0}, "structure": {"cell": {"a": 4.232, "b": 14.442, "c": 11.182}, "sites": [["K", "4c", 0, 0.2555, 0.25], ["Gd", "4a", 0, 0, 0], ["Mg", "4c", 0, 0.5365, 0.25], ["Se", "4c", 0, 0.9335, 0.25], ["Se", "8f", 0, 0.3707, 0.5597]], "relaxed_in": "r²SCAN+rVV10", "starting_structure": "a calculated one from the Alexandria database"}, "ground_state": {"method": "r²SCAN+rVV10", "program": "dft", "energy_above_hull_meV_per_atom": 67, "magnetic_order": "antiferromagnetic"}, "notes_on_the_results": {"notes": ["Electrons: 9.75 mₑ along c, 14.7 along a and 140 along b, with a harmonic mean of 16.9. Their density-of-states mass, with all bands and valleys, is 15.0 mₑ. Two bands of one spin meet at the edge, to within 5 meV.", "The magnetic cell is twice as large as the crystal's primitive cell. That folds the bands, so the next band can be the same one, brought from another wavevector."], "on_the_method": {"known_error": "We have no test on magnets or on bands as narrow as its electrons', whose masses depend strongly on the functional, and whose real carriers often hop as small polarons."}}, "run_times": {"this_property": ["r²SCAN+rVV10 single point with band energies, 9 runs (24 atoms, 72 k-points, spin-polarised): from 43 s (bands at 1 k-point) to 4.6 min (bands at 260 k-points) on 16 vCPUs (Intel Xeon), summing to 25 min.", "BoltzTraP2, band interpolation and Boltzmann transport (24 atoms, 44 bands, 735 irreducible k-points): 64 s on 4 vCPUs (Intel Xeon).", "Together these used 6.8 vCPU-hours."]}}